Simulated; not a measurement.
{"property": "core-level binding energies and their shifts (XPS)", "surface": "bare Al(111)", "species": "W(CO)6 (hexacarbonyltungsten), after a reaction on the surface. It is split into C6O5W (bonded to the surface's Al) and O (bonded to the surface's Al). Within the adsorbate 1 C–O bond opened. Within the slab 1 Al–Al bond opened.", "structure_from": "r²SCAN+rVV10 in our DFT code relaxed it, after a search with a learned potential. That search was for the whole adsorbate and met this product on the way, so other products may lie lower, and the barrier to it wasn't calculated. In that functional it lies at -3.04 eV from the clean slab and the free adsorbate.", "series": ["Core levels of the products of the adsorption of compounds of W on bare Al(111), changing the ligands", "Core levels of the products of the adsorption of W(CO)6 on the close-packed faces of bare metals, changing the metal"], "slab": "The slab was cut from the bulk crystal, with 4 atomic layers. The lowest 2 are held at the bulk's places. Here its cell has 64 Al, W, 6 C and 6 O in all, on 1.10 nm², which makes 0.91 of the added species per nm².", "definition": "A binding energy is the energy that takes one electron out of that atom's core shell, with the other electrons relaxed and the nuclei held, as in the main line of an X-ray photoelectron spectrum (XPS). It counts from the Fermi level. For a shift from a gas, the clean face's work function is added. A shift is this line less the other, so that a positive one is a higher binding energy. Its initial-state part is the change in the depth of the shell's Kohn–Sham level without a hole, and its final-state part is the rest, which is negative where the hole is better screened. Satellites, multiplets and vibrations are left out.", "method": "Plane-wave PAW DFT in VASP 6.6.1, in r²SCAN, RPBE and PBEsol, all on that one structure, with a cutoff of 450 eV, real-space projectors, Gaussian smearing of 0.15 eV, a Γ-centred 3×3 mesh, and the Coulomb kernel cut off across the vacuum. The PAW files are Al_GW, W_sv_GW, C and O. Each energy is the difference of two self-consistent total energies, with and without the hole (ΔSCF). The hole is spherical and has no spin, and the rest of the core is frozen. The runs have no spin. The electron goes to the Fermi level. Our own classical correction, for a charge and its mirror image with the calculated dipole, takes out the repulsion of the hole's periodic images. Charges are Bader's, from critic2, and count the hole's own. They're only a rough guide to a shift, since a hole makes its atom's basin swell, and the border between two atoms of one element moves easily. So a species' gain of Bader electrons overstates what the hole draws from the slab, most of all where its atom is bonded to the surface. A bond here is a distance within about 0.4 Å of the sum of two covalent radii.", "scale": "The calculation gives only differences, so each functional is made to match one measured line of each element, which no shift depends on: W 4f7/2 at 31.4 eV from the Fermi level in tungsten (as given by the X-Ray Data Booklet); O 1s at 539.9 eV in H2O gas (as given by Ozaki et al., 2016); C 1s at 290.84 eV in CH4 gas (as given by Wang and Chong, 2025); Al 2p3/2 at 72.7 eV from the Fermi level in aluminium (as given by Preobrajenski et al., 2021).", "known_errors": "Our lab check was on faces of metals, clean and with atoms or small molecules. r²SCAN missed 19 measured shifts of the substrate's own top atoms by 0.07 eV on average, or 20% of their mean size (RPBE by 0.06 eV and PBEsol by 0.06 eV), and by 0.1 at most, and had the right sign in 15 of the 15 of 0.2 eV or more. It missed 34 binding energies by 0.20 eV on average, or 0.05% (RPBE by 0.26 eV and PBEsol by 0.27 eV), and by 0.7 at most. In a change of those from one species or surface to another it missed by 0.29 eV, or 23% of the changes' mean size. That met our own marks. It had no case like this one, with such a species on this sort of substrate, so these values' errors may be larger. A transition metal's own line in a compound is less sure: r²SCAN missed 6 measured shifts of Ti, Cr, Fe and Co between gases by 0.45 eV on average, or 18% (HSE06 by 0.30 eV). The scale of W is set in a metallic crystal, and carries over to other materials less well. On such scales r²SCAN's binding energies of gases were off from measurements by -0.1 to +0.1 eV for Sn, -1.2 to -0.3 eV for Ti, -1.1 to -0.3 eV for Cr, +0.3 to +0.4 eV for Fe and +0.2 to +0.9 eV for Co (at most 0.3%), and no other element was tested. A distance between such a line and another element's has that error too, and shifts between like compounds should be surer. On the molecules by which we chose the PAW files, r²SCAN's shifts differed on average from those of all-electron PySCF, whose whole core relaxes, by 0.07 eV for W (1%; 4 molecules; 0.03 eV in the final-state part alone), 0.03 eV for O (2%; 8 molecules; 0.05 eV in the final-state part alone), 0.05 eV for C (1%; 10 molecules; 0.03 eV in the final-state part alone) and 0.15 eV for Al (6%; 6 molecules; 0.09 eV in the final-state part alone). In tests on Al, Cu or Ru, a line moved by 0.02 eV on average and 0.07 at most with the holes twice as far apart, at the same coverage (6 holes, in PBEsol); by 0.01 eV on average and 0.02 at most with a finer k-mesh (6 holes, in PBEsol); by 0.04 eV on average and 0.14 at most with a cutoff of 600 eV and exact projectors (6 holes, in r²SCAN). At the top of a tall species the holes' distance moved one by 0.11 eV. No thicker slab of a metal was tested. No shift of a surface species from a free molecule was checked against measurements, and such a one also has the error of the face's vacuum level. The lines are for this coverage, and include the field of the species in the other cells. In three PBEsol tests outside metals, a quarter of the coverage moved a line by 0.14 to 0.37 eV, or 14 to 27% of the species' change to the vacuum level. A line also depends on its structure: bonds 0.02 Å shorter moved one molecule's Hf 4f by 0.22 eV.", "substrate": {"about": "Its own lines are of a hole in a supercell of 64 atoms of the bulk crystal, at the slab's calculated lattice. The scales' crystals have lattices of their own, so even a pure metal's line can differ a little from the one that sets its scale.", "binding_energy_eV": {"Al 2p3/2": {"r²SCAN": 72.65, "RPBE": 72.64, "PBEsol": 72.64}}, "clean_face's_work_function_eV": {"r²SCAN": 4.07, "RPBE": 3.97, "PBEsol": 4.1}, "work_function_with_the_species_in_r²SCAN_eV": 5.0}, "lines": [{"line": "W 4f7/2", "atom": "W1", "which_is": "W in C6O5W, bonded to 6 C, and to Al of the surface", "atoms_like_it_with_itself": 1, "bond_lengths_ang": {"C": [2.0, 2.02, 2.04, 2.04, 2.07, 2.34], "surface Al": [2.77]}, "height_over_the_clean_face's_outermost_heavy_atom_ang": 3.4, "binding_energy_eV": {"r²SCAN": 31.36, "RPBE": 31.36, "PBEsol": 31.33}, "in_r²SCAN": {"bader_charge_without_and_with_the_hole_e": [1.48, 1.2], "species'_gain_of_bader_electrons_with_the_hole": 0.6, "correction_for_the_hole's_images_already_included_eV": -0.07}}, {"line": "O 1s", "atom": "O2", "which_is": "O, bonded to 3 Al of the surface", "atoms_like_it_with_itself": 1, "bond_lengths_ang": {"surface Al": [1.82, 1.82, 1.83]}, "height_over_the_clean_face's_outermost_heavy_atom_ang": 0.9, "binding_energy_eV": {"r²SCAN": 530.99, "RPBE": 530.9, "PBEsol": 531.11}, "in_r²SCAN": {"bader_charge_without_and_with_the_hole_e": [-1.75, -1.06], "species'_gain_of_bader_electrons_with_the_hole": 0.37, "correction_for_the_hole's_images_already_included_eV": 0.0}}, {"line": "C 1s", "atom": "C3", "which_is": "C in C6O5W, bonded to W, and to 3 Al of the surface", "atoms_like_it_with_itself": 1, "bond_lengths_ang": {"W": [2.34], "surface Al": [1.93, 1.93, 1.93]}, "height_over_the_clean_face's_outermost_heavy_atom_ang": 1.2, "binding_energy_eV": {"r²SCAN": 281.47, "RPBE": 281.66, "PBEsol": 281.93}, "in_r²SCAN": {"bader_charge_without_and_with_the_hole_e": [-2.46, -2.25], "species'_gain_of_bader_electrons_with_the_hole": 0.74, "correction_for_the_hole's_images_already_included_eV": 0.0}}, {"line": "O 1s", "atom": "O4", "which_is": "O in C6O5W, bonded to C", "atoms_like_it_with_itself": 5, "bond_lengths_ang": {"C": [1.15]}, "height_over_the_clean_face's_outermost_heavy_atom_ang": 3.4, "binding_energy_eV": {"r²SCAN": 532.74, "RPBE": 532.65, "PBEsol": 532.75}, "in_r²SCAN": {"bader_charge_without_and_with_the_hole_e": [-1.16, -0.74], "species'_gain_of_bader_electrons_with_the_hole": 0.67, "range_of_the_like_atoms'_initial-state_shifts_from_this_one_eV": [-0.39, 0.4], "correction_for_the_hole's_images_already_included_eV": -0.04}}, {"line": "C 1s", "atom": "C5", "which_is": "C in C6O5W, bonded to O and W", "atoms_like_it_with_itself": 5, "bond_lengths_ang": {"O": [1.16], "W": [2.02]}, "height_over_the_clean_face's_outermost_heavy_atom_ang": 3.4, "binding_energy_eV": {"r²SCAN": 286.04, "RPBE": 285.86, "PBEsol": 286.08}, "in_r²SCAN": {"bader_charge_without_and_with_the_hole_e": [0.63, -0.01], "species'_gain_of_bader_electrons_with_the_hole": 0.77, "range_of_the_like_atoms'_initial-state_shifts_from_this_one_eV": [-0.23, 0.33], "correction_for_the_hole's_images_already_included_eV": -0.02}}, {"line": "Al 2p3/2", "atom": "Al6", "which_is": "surface Al bonded to 3 Al, and to O, C and W of the species", "atoms_like_it_with_itself": 1, "bond_lengths_ang": {"Al": [2.8, 2.87, 3.0], "species O": [1.82], "species C": [1.93], "species W": [2.77]}, "height_over_the_clean_face's_outermost_heavy_atom_ang": 0.9, "binding_energy_eV": {"r²SCAN": 72.96, "RPBE": 72.99, "PBEsol": 72.97}, "shifts": [{"from": "the substrate's own line", "eV": {"r²SCAN": 0.31, "RPBE": 0.34, "PBEsol": 0.33}, "initial-state_part_in_r²SCAN_eV": -0.05, "final-state_part_in_r²SCAN_eV": 0.36}], "in_r²SCAN": {"bader_charge_without_and_with_the_hole_e": [1.64, 0.96], "correction_for_the_hole's_images_already_included_eV": 0.0}}, {"line": "Al 2p3/2", "atom": "Al7", "which_is": "surface Al bonded to 8 Al, and to C of the species", "atoms_like_it_with_itself": 2, "bond_lengths_ang": {"Al": "2.75 to 2.95", "species C": [1.93]}, "height_over_the_clean_face's_outermost_heavy_atom_ang": 0.1, "binding_energy_eV": {"r²SCAN": 72.45, "RPBE": 72.49, "PBEsol": 72.51}, "shifts": [{"from": "the substrate's own line", "eV": {"r²SCAN": -0.2, "RPBE": -0.15, "PBEsol": -0.13}, "initial-state_part_in_r²SCAN_eV": -0.34, "final-state_part_in_r²SCAN_eV": 0.14}], "in_r²SCAN": {"bader_charge_without_and_with_the_hole_e": [0.93, -0.34], "correction_for_the_hole's_images_already_included_eV": 0.0}}, {"line": "Al 2p3/2", "atom": "Al8", "which_is": "surface Al bonded to 8 Al, and to O of the species", "atoms_like_it_with_itself": 1, "bond_lengths_ang": {"Al": "2.78 to 2.89", "species O": [1.83]}, "height_over_the_clean_face's_outermost_heavy_atom_ang": 0.0, "binding_energy_eV": {"r²SCAN": 73.08, "RPBE": 73.09, "PBEsol": 73.09}, "shifts": [{"from": "the substrate's own line", "eV": {"r²SCAN": 0.43, "RPBE": 0.45, "PBEsol": 0.45}, "initial-state_part_in_r²SCAN_eV": 0.33, "final-state_part_in_r²SCAN_eV": 0.1}], "in_r²SCAN": {"bader_charge_without_and_with_the_hole_e": [0.68, -0.51], "correction_for_the_hole's_images_already_included_eV": 0.0}}, {"line": "Al 2p3/2", "atom": "Al9", "which_is": "surface Al bonded to 9 Al, and to O of the species", "atoms_like_it_with_itself": 1, "bond_lengths_ang": {"Al": "2.74 to 3.00", "species O": [1.82]}, "height_over_the_clean_face's_outermost_heavy_atom_ang": 0.0, "binding_energy_eV": {"r²SCAN": 73.08, "RPBE": 73.08, "PBEsol": 73.08}, "shifts": [{"from": "the substrate's own line", "eV": {"r²SCAN": 0.43, "RPBE": 0.44, "PBEsol": 0.44}, "initial-state_part_in_r²SCAN_eV": 0.31, "final-state_part_in_r²SCAN_eV": 0.12}], "in_r²SCAN": {"bader_charge_without_and_with_the_hole_e": [0.7, -0.54], "correction_for_the_hole's_images_already_included_eV": 0.0}}], "agreement_of_the_functionals": {"shifts_whose_sign_they_agree_on": 4, "shifts_whose_sign_they_disagree_on": 0, "their_mean_span": "0.03 eV, or 9% of the shifts' mean size"}, "clean_face's_top_atoms'_binding_energies_in_r²SCAN_eV": ["Al bonded to 9 Al, 0.0 Å deep: 72.58", "Al bonded to 12 Al, 2.3 Å deep: 72.63"], "structure": {"about": "In Å, with z along the outward normal. The atoms with lines are numbered, and the rest of the species and the slab's nearest atoms follow.", "cell_ang": [[11.281, 0.0, 0.0], [-5.641, 9.77, 0.0], [0.0, 0.0, 24.0]], "atoms": ["W1 0.00 0.00 0.00", "O2 -2.70 -0.58 -2.54", "C3 0.39 -0.60 -2.23", "O4 1.85 2.60 0.04", "C5 -1.63 1.20 0.02", "Al6 -1.21 0.47 -2.45", "Al7 1.74 0.31 -3.27", "Al8 -2.60 -2.20 -3.37", "Al9 -4.06 0.29 -3.37", "C 1.66 -1.21 0.21", "O 2.57 -1.89 0.31", "C -1.23 -1.62 0.10", "O -1.95 -2.52 0.15", "C -0.11 0.17 1.99", "O -0.19 0.27 3.13", "C 1.20 1.66 -0.03", "O -2.55 1.88 0.19", "Al 0.27 -2.22 -3.26", "Al -6.80 0.24 -3.37", "Al 3.08 2.72 -3.37", "Al -3.98 -4.62 -3.39", "Al -5.42 2.71 -3.35", "Al -2.58 2.72 -3.41", "Al -1.17 -4.60 -3.35", "Al -5.42 1.07 -5.70", "Al -5.44 -2.22 -3.47", "Al -1.17 -1.38 -5.67", "Al 3.04 1.04 -5.68", "Al -2.59 1.06 -5.69", "Al -4.00 -1.36 -5.70", "Al -2.57 -3.82 -5.71", "Al 0.24 2.74 -3.43", "Al 3.12 -2.23 -3.44", "Al 0.20 1.03 -5.67", "Al 1.65 -1.39 -5.67"]}, "run_times": ["the ground state of a slab in VASP, in PBEsol and then RPBE and then r²SCAN (77 atoms): 698 s on 16 vCPUs (Intel Xeon).", "a core hole of a slab in VASP, in PBEsol and then RPBE and then r²SCAN, 9 runs (77 atoms): 572 to 1,882 s each on 16 vCPUs (AMD EPYC, Intel Xeon)."]}